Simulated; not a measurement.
{"formula": "Mg3PdCu2", "space_group": "P-3m1", "property": "electric field gradients and quadrupole couplings", "method": {"name": "r²SCAN", "program": "dft", "known_error": "In our tests on 74 crystals, 83 quadrupole couplings of various elements lay typically 10% from the measured ones, and within 25% four times in five, though small ones can be far off."}, "caution": "Some of these results are doubtful; see the notes after them.", "values": {"sites": null}, "structure": {"cell": {"a": 4.435, "c": 10.847}, "sites": [["Mg", "2c", 0, 0, 0.2491], ["Mg", "2d", "1/3", "2/3", 0.0823], ["Mg", "2d", "1/3", "2/3", 0.5835], ["Pd", "2d", "1/3", "2/3", 0.3328], ["Cu", "1a", 0, 0, 0], ["Cu", "1b", 0, 0, 0.5], ["Cu", "2d", "1/3", "2/3", 0.8338]], "relaxed_in": "r²SCAN", "starting_structure": "a calculated one from the Alexandria database"}, "ground_state": {"method": "r²SCAN", "program": "dft", "energy_above_hull_meV_per_atom": 46, "magnetic_order": "none"}, "notes_on_the_results": {"notes": ["The gradients are for atoms at rest. Vzz is the tensor's principal value of largest size, in 10²¹ V/m², and η its asymmetry. C_Q is the size of eQVzz/h, for ⁶³Cu, which has spin 3/2 and Q = −220 mb (Stone, IAEA, INDC(NDS)-0833, 2021). A site's number counts its element's sites in the structure's order. None is given as a value, since a gradient at Cu didn't settle.", "The gradient at Cu1 didn't settle, since its Vzz of about +0.31 changes by 0.22 on a coarser mesh of k-points.", "At Cu2, Vzz = +0.013 along c (towards a neighbouring Mg) and η = 0, so ⁶³Cu has C_Q = 0.068 MHz and its NQR line at 0.034 MHz. A coarser mesh of k-points changes it by 178%.", "The gradient at Cu3 didn't settle, since its Vzz of about +0.10 changes by 0.07 on a coarser mesh of k-points.", "By Löwdin's projections, Cu2's d orbitals hold 9.87 electrons, and dxy + dx²−y² − (dxz + dyz)/2 − dz² is 0.00, with z along the axis of Vzz. These counts move charge from anions to cations, so they compare only between sites with like neighbours, and to about 0.03 electron. A positive imbalance makes Vzz more positive, but uneven p orbitals, which aren't counted, often outweigh it.", "Vzz at other sites: Mg1 +0.26, Mg2 −0.27, Mg3 +0.06, Pd −0.22.", "At another element's site that isn't called unsure, a coarser mesh of k-points may change the gradient by up to a quarter, or by 0.04 × 10²¹ V/m² where it is small."]}, "run_times": {"this_property": ["r²SCAN single point with electric field gradients (12 atoms, 1,125 k-points): 15 s on 16 vCPUs (Intel Xeon).", "r²SCAN single point with electric field gradients (12 atoms, 605 k-points): 30 s on 4 vCPUs (AMD EPYC).", "r²SCAN single point (12 atoms, 605 k-points): 39 s on 4 vCPUs (AMD EPYC).", "Together these used 8.6 vCPU-minutes."]}}